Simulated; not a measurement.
{"formula": "GdSi", "space_group": "Pnma", "property": "plasma frequency and Fermi velocity", "method": {"name": "r²SCAN", "program": "The DFT code and BoltzTraP2 26.3.1", "known_error": "In our tests on 28 metals, its plasma frequencies missed the measured ones by 13% in the median and were mostly too high, most of all in the magnets Fe and FeSn, at 1.7 and 2.6 times the measured."}, "notes": ["BoltzTraP2 interpolated the bands from 8848 irreducible k-points. The sums over the Fermi surface are at 300 K, without spin–orbit coupling, averaged over magnetic domains. The plasma frequency is Drude's, unscreened. All electrons are taken to have one mean free path λ, which isn't calculated. Correlations that make electrons heavier are left out.", "These are the figures of the magnetic order that is given, and can change much with that order.", "The remaining notes are on the crystal's structure and ground state.", "A real form can lie above another if it is made at high pressure or temperature. DFT can also misrank two forms, as r²SCAN puts rutile above anatase, and hcp Co above bcc.", "r²SCAN can choose the wrong magnetic order in a metal."], "caution": "The crystal's structure or ground state is in some doubt; see the notes after the results.", "structure": {"cell": {"a": 8.016, "b": 3.869, "c": 5.76}, "sites": [["Gd", "4c", 0.1788, 0.25, 0.1143], ["Si", "4c", 0.037, 0.25, 0.6248]], "relaxed_in": "r²SCAN", "starting_structure": "a measured one from the Crystallography Open Database"}, "values": {"plasma_frequency_eV": 1.87, "rms_fermi_velocity_1e5_m_per_s": 3.12, "resistivity_times_mean_free_path_1e-16_ohm_m2": 47.4, "lowest_plasma_frequency_eV": 1.42, "highest_plasma_frequency_eV": 2.36, "resistivity_times_mean_free_path_along_best_axis_1e-16_ohm_m2": 30.4, "resistivity_times_mean_free_path_along_worst_axis_1e-16_ohm_m2": 76.3}, "ground_state": {"method": "r²SCAN", "program": "dft", "energy_above_hull_meV_per_atom": 13, "magnetic_order": "antiferromagnetic", "kind_of_order_is_decided_in_this_method": false}, "notes_on_the_results": {"notes": ["The plasma frequency is 2.36 eV along b, 1.70 along c and 1.42 along a, with a root mean square of 1.87. On their own k-mesh, these sums have 0.30 states per eV and atom at the Fermi level.", "The resistivity times λ is 30.4 × 10⁻¹⁶ Ω m² along b, 58.0 along c and 76.3 along a, with a harmonic mean of 47.4.", "The remaining notes are on the crystal's structure and ground state.", "The crystal lies 13 meV per atom above another structure of this formula, one built by analogy with a form of YSi, in space group Cmcm.", "The magnetic order is undecided, since the lowest states are too close to rank with confidence."]}, "run_times": {"this_property": ["r²SCAN single point with band energies, 25 runs (16 atoms, 280 k-points, spin-polarised): from 36 s (bands at 64 k-points) to 4.3 min (bands at 805 k-points) on 16 vCPUs, summing to 51 min.", "BoltzTraP2, band interpolation and Boltzmann transport, 4 runs (16 atoms, 14 bands): from 4 s (64 irreducible k-points) to 10 s (1,168 irreducible k-points) on 4 vCPUs (AMD EPYC), summing to 25 s.", "BoltzTraP2, band interpolation and Boltzmann transport, 2 runs (16 atoms, 14 bands): 32 s (3,276 irreducible k-points) and 3.6 min (8,848 irreducible k-points) on 32 vCPUs (AMD EPYC).", "Together these used 16 vCPU-hours."]}}